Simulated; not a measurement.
{"formula": "Li3NbO4", "space_group": "P2/c", "property": "point defect", "of": {"defect": "interstitial O"}, "method": {"name": "r²SCAN supercell at one k-point, searched from several starting structures in PBEsol, relaxed in VASP, given its energies by single points in our DFT code, corrected for its size, and set against HSE06's band edges", "program": "VASP 6.6.1 for the supercells' structures, with our DFT code for their energies, our DFT code for the band edges and the permittivity, our DFT code for the search for higher spins, and pydefect 0.10.1 for the correction", "known_error": "This sort of defect wasn't checked systematically, but donors' levels deeper than 0.1 eV were 0.4 eV from measured ones on average, and anion vacancies' 0.6 eV; formation energies were 0.5 eV off for Schottky and Frenkel pairs, nearly all in halides, and a like calculation of neutral oxygen vacancies was 0.8 eV off. All those tests but the oxygen vacancies' had VASP's energies for the supercells, and not our DFT code's. For those energies the cells weren't relaxed again in our DFT code, which would usually change the energies only slightly. A capture's relaxation and emission peak are more sensitive to that."}, "notes": ["Charges from +4 to −2 were calculated, in a supercell of 96 atoms whose images lie 9.8 Å apart. There, at one mean-value k-point, away from Γ, VASP relaxed 25 defect structures with PBEsol, and then, with r²SCAN, the best at each charge that the defect held. A relaxation stops, often at its first step in the second functional, once it is predicted to gain under 4 meV more in the first or 8 meV in the second, and that gain is counted. One that runs out of steps may have up to 50 meV left. The size correction (after Kumagai and Oba) uses a static permittivity of 15 to 29 by axis.", "The remaining notes are on the crystal's structure and ground state.", "In a wide-gap oxide of Ti, V, Nb, Ta, Mo or W, the gap in r²SCAN is typically 0 to 15% below the measured edge of absorption, by our tests."], "structure": {"cell": {"a": 5.11, "b": 6.009, "c": 5.109, "beta": 108.78}, "sites": [["Li", "2e", 0, 0.0884, 0.25], ["Li", "2e", 0, 0.6283, 0.25], ["Li", "2f", 0.5, 0.8713, 0.25], ["Nb", "2f", 0.5, 0.3416, 0.25], ["O", "4g", 0.257, 0.136, 0.0172], ["O", "4g", 0.2749, 0.3901, 0.4976]], "relaxed_in": "r²SCAN", "starting_structure": "a calculated one from the Open Quantum Materials Database"}, "values": {"host_band_gap_eV": 5.48, "stable_charges": null, "transition_levels": [{"charges": "+4/+3", "above_valence_band_eV": null, "below_conduction_band_eV": null}, {"charges": "+3/+2", "above_valence_band_eV": null, "below_conduction_band_eV": null}, {"charges": "+2/+1", "above_valence_band_eV": null, "below_conduction_band_eV": null}, {"charges": "+1/0", "above_valence_band_eV": 1.33, "below_conduction_band_eV": 4.14}, {"charges": "0/-2", "above_valence_band_eV": 3.67, "below_conduction_band_eV": 1.81}], "formation_energy_with_fermi_level_at_valence_band_top_eV": {"+4": null, "+3": -0.39, "+2": null, "+1": 1.21, "0": 2.55, "-1": 6.67, "-2": 9.89}, "formation_energy_with_fermi_level_in_mid_gap_eV": 2.55, "growth_for_these_energies": {"favours_the_defect": "most", "chemical_potentials_from_elements_at_0_K_eV": {"O": -1.1}, "in_equilibrium_with": ["O₂ gas at 1000 K and 1 bar"]}, "opposite_growth": {"chemical_potentials_from_elements_at_0_K_eV": {"O": -4.26}, "in_equilibrium_with": ["solid Li₈Nb₂O₉ from the Materials Project", "solid LiNbO₂ from the Materials Project"], "adds_to_formation_energy_eV": 3.16}, "unpaired_electrons": {"+4": null, "+3": 1, "+2": 2, "+1": 1, "0": 0, "-2": 0}, "capture_of_a_carrier": {"charge_before": -2, "captures": "hole", "zero_phonon_line_eV": 3.22, "relaxation_energy_eV": null, "mean_phonon_energy_meV": null, "huang_rhys_factor": null, "classical_barrier_to_nonradiative_capture_eV": null, "emission_peak_if_radiative_eV": null, "emission_width_at_300_K_eV": null}}, "ground_state": {"method": "r²SCAN", "program": "our DFT code", "energy_above_hull_meV_per_atom": 6, "magnetic_order": "none"}, "notes_on_the_results": {"notes": ["Aligned by the mean electrostatic potential, HSE06's valence-band top lies 0.76 eV below r²SCAN's, and its conduction-band bottom 0.40 eV above r²SCAN's, whose gap is 4.32 eV with the supercell's settings. Unless it is said below, a deep level stays put while those edges move, so its depth changes by that edge's shift.", "The formation energies and levels are from single points in our DFT code with r²SCAN, at the same k-point, on the structures that VASP relaxed: the perfect cell's and the defect's at charges of +4, +3, +2, +1, 0, −1 and −2, and also as the trapped hole distorts it. The elements' energies are our DFT code's too, as the chemical potentials are. The structures, the spins, the orbitals that decide which states count and the relaxation that follows a capture are VASP's. So are r²SCAN's own gap and band edges above, and the energy by which the perfect crystal traps a carrier, which therefore compares only roughly with the energies here.", "The level (0/−2) takes more than one electron at once (negative U), and there the charge −1 lies 0.45 eV higher.", "At a charge of −2, it has 2 Li at 1.83 Å, 2 Nb at 2.02 Å and 1 O at 2.19 Å. At a charge of 0, it has 1 O at 1.48 Å. At a charge of +1, with one unpaired electron and 76% of the atoms' spin on two O, it has 1 O at 1.34 Å. At a charge of +2, with two unpaired electrons and 64% of the atoms' spin on two O, it has 1 O at 1.28 Å. At a charge of +3, with one unpaired electron and 69% of the atoms' spin on three O, it has 2 O at 1.36 to 1.41 Å.", "From its element at 0 K, whatever else that would form, it costs 1.10 eV less.", "Where a closed shell's last filled and first empty orbitals lay close in energy and were at least partly localised, our DFT code relaxed it in r²SCAN both without spin and as a triplet. For the charge of +4, where they lay 0.23 eV apart, the triplet was then relaxed in VASP too, and there it lies 0.09 eV lower than the closed shell, and so takes its place. So the spin at +4 is unsure in r²SCAN. No state with opposed spins and no net moment was sought.", "At a charge of −2 the defect can capture a hole from the valence-band top, which frees 3.22 eV. The energy that the atoms then give to phonons is too sensitive to the small forces that were left on the initial structure, so it isn't given, and nor is what follows from it. Any error in HSE06's gap passes into these energies. This capture is at the level (−1/−2), 3.22 eV above the valence-band top and 2.26 eV below the conduction-band bottom. That isn't among the levels above, since the state at a charge of −1 seems to miss being stable by 0.45 eV (which isn't settled) where it comes nearest. In that state, with one unpaired electron and 84% of the atoms' spin on two O, it has 3 Li at 1.81 to 1.96 Å, 1 Nb at 1.97 Å and 1 O at 1.97 Å, and one O atom has moved 1.0 Å away from it. The hole is taken from its band's edge, though by this method it first traps itself in this crystal, by 0.72 eV, which would lower the zero-phonon line by as much.", "This method gives each carrier all of its band edge's move from r²SCAN to HSE06, or none of it, though a carrier may really take a part. Carriers that several atoms near the defect share are given none, which may leave the calculated state too low at a charge of +4, +3, +2 and +1. So the energy at a charge of +4 or +2 turns on that, and isn't settled. That leaves the list of stable charges and the levels (+4/+3), (+3/+2) and (+2/+1) unsettled.", "A separate search, for the crystal's doping limits, found this defect lower, with a formation energy at the valence-band top of 14.96 eV at a charge of −3 (for a charged state, that is VASP's energy plus the two codes' difference in this study). So which charges are stable isn't settled, nor is any level or energy that this undercuts.", "These numbers aren't settled, and are only for information. The charges that came out stable are +4, +3, +2, +1, 0 and −2. Counted from the valence-band top, the runs put the level (+4/+3) at 0.30 eV, the level (+3/+2) at 0.62 eV and the level (+2/+1) at 0.99 eV.", "O₂ is taken as no richer than at 1000 K and 1 bar, and all else is at 0 K. With the Fermi level near enough to the valence-band top, or less than 0.53 eV below the conduction-band bottom, its energy may be below zero, and if so it would form until it had pushed the Fermi level back.", "The size correction reaches 1.7 eV, so the energy at a charge of +4 is less sure. By this method, the last hole at a charge of +4 and +3 is bound hardly more deeply, if at all, than one that traps itself in the perfect crystal, which gains 0.72 eV with its self-interaction avoided. So it may belong or pass to the host, and those charges may not be stable. Its structure at a charge of +4 isn't described here, and may differ by bonds that are broken or made. Each charge's spin was chosen at a k-point that splits degenerate levels, and in PBEsol unless another came close there or a triplet was run as above, so a higher one may be the true one. Only its likeliest places were calculated, so a lower one may have been missed. Only the nearest neighbours are listed, so longer bonds may be left out. In such a compound of Nb, HSE06's gap may be too wide as well as too narrow, and the levels' depths err with it. The edges' error also passes into the formation energies of charged states, and of those with a shallow or localised carrier.", "At one or more charges, the potentials at the distant atoms, on which the correction for the supercell's size is aligned, disagree among themselves. So that correction is unusually uncertain there, and the values that it's likeliest to spoil aren't given.", "The remaining notes are on the crystal's structure and ground state.", "The crystal lies 6 meV per atom above another structure of this formula, a measured one (COD 2009724) in space group I-43m."]}, "run_times": {"this_property": ["Our DFT code, r²SCAN single point (16 atoms, 60 k-points): 5 s on 4 vCPUs (Intel Xeon).", "Our DFT code, HSE06 single point with band energies (16 atoms, 45 k-points, bands at 6 k-points): 29 s on 16 vCPUs (AMD EPYC).", "Our DFT code, r²SCAN single point with band energies (16 atoms, 144 k-points, bands at 4 k-points): 9 s on 4 vCPUs (Intel Xeon).", "Our DFT code, r²SCAN DFPT Γ-point phonons, permittivity and Born charges with their ground state (16 atoms, 60 k-points, further k-points of its own for the field's response): 24 s on 16 vCPUs (AMD EPYC).", "pydefect, finite-size charge corrections, 39 runs: 2 to 10 s each on 4 vCPUs, summing to 2.1 min.", "Our DFT code, r²SCAN relaxation of a supercell's atoms, to compare its spins, 2 runs (97 atoms, 1 k-point): 2.5 min (3 steps) and 27 min (spin-polarised, 19 steps) on 4 vCPUs (Intel Xeon).", "Our DFT code, r²SCAN single point, 9 runs (1 k-point): from 14 s (96 atoms) to 2.6 min (97 atoms, spin-polarised, charged cell) on 4 vCPUs (Intel Xeon), summing to 11 min.", "Our DFT code, r²SCAN single point with band energies (16 atoms, 144 k-points, bands at 16 k-points): 19 s on 4 vCPUs (Intel Xeon).", "Its runs, timed or not, include those on the perfect crystal, and any on an element, but not those behind its hull of competing phases."]}}